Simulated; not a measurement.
{"formula": "Tl3Y2NpS6", "space_group": "C2/m", "property": "electric field gradients and quadrupole couplings", "method": {"name": "r²SCAN+rVV10", "program": "dft", "known_error": "In our tests on 74 crystals, none a known magnet or with a U, 83 quadrupole couplings lay typically 10% from the measured ones, but small ones can be far off, and in four salts with nearly degenerate d orbitals Fe's Mössbauer splittings were mostly 1.6 to 3 times too large."}, "notes": ["The gradients are for atoms at rest. Vzz is the tensor's principal value of largest size. A coupling is the size of eQVzz/h, for the isotope's tabulated quadrupole moment Q (Stone, IAEA, INDC(NDS)-0833, 2021). A site's number counts its element's sites in the structure's order.", "Spin–orbit coupling is left out, which can move the gradients at and beside Tl and Np. In our tests it moved some heavy elements' by next to nothing, and Bi's in Bi₂Se₃ by over half.", "We haven't compared a gradient at Tl1 and Tl2 with measurement, so the known error doesn't cover it.", "The gradients are those of the magnetic state, whose order, uneven filling of the orbitals or slight distortion can give a site a gradient or an asymmetry that the structure's symmetry forbids. Where it makes a site's atoms differ, the largest is given. An NQR line leaves out the hyperfine field of that order, which would split it.", "The remaining notes are on the crystal's structure and ground state.", "A partly filled 5f shell has several states in r²SCAN, and a calculation can end in one that is up to 0.1 eV per atom above the lowest, with another gap and another ranking of the magnetic orders.", "The ground state's moments on neptunium are the spins alone, without the orbital moments that spin–orbit coupling brings. The real moments on neptunium, and their order, may be quite different, or they may vanish.", "r²SCAN puts the filled 5f levels of neptunium too high and the empty ones too low, so the real gap may be much wider than r²SCAN's.", "With spin–orbit coupling a gap in r²SCAN+rVV10 is usually too narrow, so it needn't be nearer the real one than the gap without.", "r²SCAN+rVV10 can choose the wrong magnetic order, or give one to a crystal that really has none."], "values": {"sites": {"Tl1": {"Vzz_1e21_V_per_m2": -7.09, "asymmetry": 0.05}, "Tl2": {"Vzz_1e21_V_per_m2": -6.85, "asymmetry": 0.07}, "Y": {"Vzz_1e21_V_per_m2": 1.86, "asymmetry": 0.08}, "Np": {"Vzz_1e21_V_per_m2": null}, "S1": {"Vzz_1e21_V_per_m2": 1.34, "asymmetry": 0.46, "Vzz_axis": "at 56° to its shortest bond (to Y)", "isotope": "33S", "quadrupole_coupling_size_MHz": 2.25, "highest_NQR_line_MHz": 1.16}, "S2": {"Vzz_1e21_V_per_m2": 1.4, "asymmetry": 0.42, "isotope": "33S", "quadrupole_coupling_size_MHz": 2.35, "highest_NQR_line_MHz": 1.21}}}, "structure": {"cell": {"a": 6.995, "b": 12.112, "c": 7.785, "beta": 107.41}, "sites": [["Tl", "2a", 0, 0, 0], ["Tl", "4g", 0, 0.3343, 0], ["Y", "4h", 0, 0.1667, 0.5], ["Np", "2d", 0, 0.5, 0.5], ["S", "4i", 0.2272, 0, 0.7001], ["S", "8j", 0.2368, 0.3302, 0.7013]], "relaxed_in": "r²SCAN+rVV10", "starting_structure": "a calculated one from the Alexandria database"}, "ground_state": {"method": "r²SCAN+rVV10", "program": "dft", "energy_above_hull_meV_per_atom": 4, "magnetic_order": "antiferromagnetic"}, "notes_on_the_results": {"notes": ["In 10²¹ V/m², Vzz comes out as +17.3 (asymmetry 0.07) at Np. That isn't given as a value, since the f shell may be partly filled, and this calculation can't be relied on for which of its orbitals are filled.", "By Löwdin's projections, S1's p orbital along the axis of Vzz holds 1.55 electrons, and the two across it 1.59 each on average; S2's p orbital along the axis of Vzz holds 1.55 electrons, and the two across it 1.59 each on average. These counts move charge from anions to cations, so they compare only between sites with like neighbours, and to about 0.03 electron. In our tests an imbalance of under 0.2 electron followed the gradient poorly."]}, "run_times": {"this_property": ["r²SCAN+rVV10 single point with electric field gradients (24 atoms, 90 k-points, spin-polarised): 4.3 min on 16 vCPUs (Intel Xeon).", "r²SCAN+rVV10 single point (24 atoms, 90 k-points, spin-polarised): 78 s on 16 vCPUs (AMD EPYC).", "Together these used 90 vCPU-minutes."]}}